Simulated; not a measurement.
{"series": "Responses to fields and strains: Al0.75Sc0.25N with n La on cation sites, in a cell of 48 formula units, as a film at 0% strain", "what_changes": "the number n", "about": "These values are gathered from the members' own records, and the series may have further members that aren't given here. A pair of members is compared in the methods that have both. The methods disagree on it if two put it in opposite orders, each by more than any stated margin, and it's otherwise too close to tell if one is within that margin. Signs are counted likewise. A percentage is null where the mean size is within the margin. Agreement between methods doesn't show that they're right.", "quantities": [{"quantity": "the wurtzite phase's static permittivity along c", "methods_and_checks": ["DFT, for one domain at 0 K, from structures that the learned potential PET-MAD proposed. Each functional has its own relaxations. Against measurements, the static permittivity of stress-free cells in r²SCAN+rVV10 had errors of −35 to +15% (9 values) in AlN and its alloys."], "members": [{"member": "n = 0 (Al36Sc12N48)", "r²SCAN+rVV10": 11.97, "r²SCAN": 11.98, "PBEsol": 12.8, "LDA": 12.58}, {"member": "n = 4 (Al32Sc12La4N48)", "r²SCAN+rVV10": 14.72, "r²SCAN": 14.78, "PBEsol": 15.78, "LDA": 15.56}, {"member": "n = 8 (Al28Sc12La8N48)", "r²SCAN+rVV10": 16.04, "r²SCAN": 16.21, "PBEsol": 17.01, "LDA": 16.69}], "agreement": {"margin": 0.05, "all methods": {"on_each_member's_sign": {"agree": 3, "disagree": 0}, "on_each_pair's_order": {"agree": 3, "disagree": 0}}, "r²SCAN against r²SCAN+rVV10": {"on_each_member's_sign": {"agree": 3, "disagree": 0}, "on_each_pair's_order": {"agree": 3, "disagree": 0}, "mean_difference": 0.08, "mean_absolute_difference_as_percent_of_the_mean_size": 0.6, "mean_absolute_difference_in_changes_between_members_as_percent_of_their_mean_size": 3.9}, "PBEsol against r²SCAN+rVV10": {"on_each_member's_sign": {"agree": 3, "disagree": 0}, "on_each_pair's_order": {"agree": 3, "disagree": 0}, "mean_difference": 0.953, "mean_absolute_difference_as_percent_of_the_mean_size": 6.7, "mean_absolute_difference_in_changes_between_members_as_percent_of_their_mean_size": 5.7}, "LDA against r²SCAN+rVV10": {"on_each_member's_sign": {"agree": 3, "disagree": 0}, "on_each_pair's_order": {"agree": 3, "disagree": 0}, "mean_difference": 0.7, "mean_absolute_difference_as_percent_of_the_mean_size": 4.9, "mean_absolute_difference_in_changes_between_members_as_percent_of_their_mean_size": 5.7}}}, {"quantity": "the wurtzite phase's e33, in C/m²", "methods_and_checks": ["DFT, for one domain at 0 K, from structures that the learned potential PET-MAD proposed. Each functional has its own relaxations. Against measurements, the constants e of stress-free cells in r²SCAN+rVV10 had errors of −13 to +24% (14 values) in AlN and its alloys."], "members": [{"member": "n = 0 (Al36Sc12N48)", "r²SCAN+rVV10": 2.25, "r²SCAN": 2.17, "PBEsol": 2.37, "LDA": 2.5}, {"member": "n = 4 (Al32Sc12La4N48)", "r²SCAN+rVV10": 2.26, "r²SCAN": 2.2, "PBEsol": 2.44, "LDA": 2.54}, {"member": "n = 8 (Al28Sc12La8N48)", "r²SCAN+rVV10": 1.99, "r²SCAN": 1.93, "PBEsol": 2.16, "LDA": 2.27}], "agreement": {"margin": 0.015, "all methods": {"on_each_member's_sign": {"agree": 3, "disagree": 0}, "on_each_pair's_order": {"agree": 2, "disagree": 0, "too_close_to_tell": 1}}, "r²SCAN against r²SCAN+rVV10": {"on_each_member's_sign": {"agree": 3, "disagree": 0}, "on_each_pair's_order": {"agree": 2, "disagree": 0, "too_close_to_tell": 1}, "mean_difference": -0.0667, "mean_absolute_difference_as_percent_of_the_mean_size": 3.1, "mean_absolute_difference_in_changes_between_members_as_percent_of_their_mean_size": 7.4}, "PBEsol against r²SCAN+rVV10": {"on_each_member's_sign": {"agree": 3, "disagree": 0}, "on_each_pair's_order": {"agree": 2, "disagree": 0, "too_close_to_tell": 1}, "mean_difference": 0.157, "mean_absolute_difference_as_percent_of_the_mean_size": 7.2, "mean_absolute_difference_in_changes_between_members_as_percent_of_their_mean_size": 22.2}, "LDA against r²SCAN+rVV10": {"on_each_member's_sign": {"agree": 3, "disagree": 0}, "on_each_pair's_order": {"agree": 2, "disagree": 0, "too_close_to_tell": 1}, "mean_difference": 0.27, "mean_absolute_difference_as_percent_of_the_mean_size": 12.5, "mean_absolute_difference_in_changes_between_members_as_percent_of_their_mean_size": 11.1}}}, {"quantity": "the wurtzite phase's d33 with its plane clamped, in pm/V", "methods_and_checks": ["DFT, for one domain at 0 K, from structures that the learned potential PET-MAD proposed. Each functional has its own relaxations. Against measurements, the constants d of stress-free cells in r²SCAN+rVV10 had errors of −22 to +28% (9 values) in AlN and its alloys."], "members": [{"member": "n = 0 (Al36Sc12N48)", "r²SCAN+rVV10": 9.06, "r²SCAN": 8.67, "PBEsol": 10.56, "LDA": 10.86}, {"member": "n = 4 (Al32Sc12La4N48)", "r²SCAN+rVV10": 9.66, "r²SCAN": 9.45, "PBEsol": 11.58, "LDA": 11.5}, {"member": "n = 8 (Al28Sc12La8N48)", "r²SCAN+rVV10": 9.24, "r²SCAN": 9.01, "PBEsol": 11.07, "LDA": 11.25}], "agreement": {"margin": 0.05, "all methods": {"on_each_member's_sign": {"agree": 3, "disagree": 0}, "on_each_pair's_order": {"agree": 3, "disagree": 0}}, "r²SCAN against r²SCAN+rVV10": {"on_each_member's_sign": {"agree": 3, "disagree": 0}, "on_each_pair's_order": {"agree": 3, "disagree": 0}, "mean_difference": -0.277, "mean_absolute_difference_as_percent_of_the_mean_size": 3.0, "mean_absolute_difference_in_changes_between_members_as_percent_of_their_mean_size": 30.0}, "PBEsol against r²SCAN+rVV10": {"on_each_member's_sign": {"agree": 3, "disagree": 0}, "on_each_pair's_order": {"agree": 3, "disagree": 0}, "mean_difference": 1.75, "mean_absolute_difference_as_percent_of_the_mean_size": 18.8, "mean_absolute_difference_in_changes_between_members_as_percent_of_their_mean_size": 70.0}, "LDA against r²SCAN+rVV10": {"on_each_member's_sign": {"agree": 3, "disagree": 0}, "on_each_pair's_order": {"agree": 3, "disagree": 0}, "mean_difference": 1.88, "mean_absolute_difference_as_percent_of_the_mean_size": 20.2, "mean_absolute_difference_in_changes_between_members_as_percent_of_their_mean_size": 35.0}}}, {"quantity": "the wurtzite phase's thickness coupling kt², in %", "methods_and_checks": ["DFT, for one domain at 0 K, from structures that the learned potential PET-MAD proposed. Each functional has its own relaxations. Against measurements, the coupling of stress-free cells in r²SCAN+rVV10 had errors of −4 to +94% (7 values) in AlN and its alloys."], "members": [{"member": "n = 0 (Al36Sc12N48)", "r²SCAN+rVV10": 16.1, "r²SCAN": 15.1, "PBEsol": 18.1, "LDA": 19.6}, {"member": "n = 4 (Al32Sc12La4N48)", "r²SCAN+rVV10": 14.4, "r²SCAN": 13.7, "PBEsol": 16.8, "LDA": 17.5}, {"member": "n = 8 (Al28Sc12La8N48)", "r²SCAN+rVV10": 11.5, "r²SCAN": 10.8, "PBEsol": 13.7, "LDA": 14.7}], "agreement": {"margin": 0.15, "all methods": {"on_each_member's_sign": {"agree": 3, "disagree": 0}, "on_each_pair's_order": {"agree": 3, "disagree": 0}}, "r²SCAN against r²SCAN+rVV10": {"on_each_member's_sign": {"agree": 3, "disagree": 0}, "on_each_pair's_order": {"agree": 3, "disagree": 0}, "mean_difference": -0.8, "mean_absolute_difference_as_percent_of_the_mean_size": 5.7, "mean_absolute_difference_in_changes_between_members_as_percent_of_their_mean_size": 6.5}, "PBEsol against r²SCAN+rVV10": {"on_each_member's_sign": {"agree": 3, "disagree": 0}, "on_each_pair's_order": {"agree": 3, "disagree": 0}, "mean_difference": 2.2, "mean_absolute_difference_as_percent_of_the_mean_size": 15.7, "mean_absolute_difference_in_changes_between_members_as_percent_of_their_mean_size": 8.7}, "LDA against r²SCAN+rVV10": {"on_each_member's_sign": {"agree": 3, "disagree": 0}, "on_each_pair's_order": {"agree": 3, "disagree": 0}, "mean_difference": 3.27, "mean_absolute_difference_as_percent_of_the_mean_size": 23.3, "mean_absolute_difference_in_changes_between_members_as_percent_of_their_mean_size": 8.7}}}, {"quantity": "the wurtzite phase's C33, in GPa", "methods_and_checks": ["DFT, for one domain at 0 K, from structures that the learned potential PET-MAD proposed. Each functional has its own relaxations. Against measurements, the stiffness of stress-free cells in r²SCAN+rVV10 had errors of −16 to +14% (19 values) in AlN and its alloys."], "members": [{"member": "n = 0 (Al36Sc12N48)", "r²SCAN+rVV10": 248.0, "r²SCAN": 251.0, "PBEsol": 224.0, "LDA": 230.0}, {"member": "n = 4 (Al32Sc12La4N48)", "r²SCAN+rVV10": 234.0, "r²SCAN": 233.0, "PBEsol": 211.0, "LDA": 221.0}, {"member": "n = 8 (Al28Sc12La8N48)", "r²SCAN+rVV10": 215.0, "r²SCAN": 215.0, "PBEsol": 195.0, "LDA": 202.0}], "agreement": {"margin": 1.5, "all methods": {"on_each_member's_sign": {"agree": 3, "disagree": 0}, "on_each_pair's_order": {"agree": 3, "disagree": 0}}, "r²SCAN against r²SCAN+rVV10": {"on_each_member's_sign": {"agree": 3, "disagree": 0}, "on_each_pair's_order": {"agree": 3, "disagree": 0}, "mean_difference": 0.667, "mean_absolute_difference_as_percent_of_the_mean_size": 0.6, "mean_absolute_difference_in_changes_between_members_as_percent_of_their_mean_size": 12.1}, "PBEsol against r²SCAN+rVV10": {"on_each_member's_sign": {"agree": 3, "disagree": 0}, "on_each_pair's_order": {"agree": 3, "disagree": 0}, "mean_difference": -22.3, "mean_absolute_difference_as_percent_of_the_mean_size": 9.6, "mean_absolute_difference_in_changes_between_members_as_percent_of_their_mean_size": 12.1}, "LDA against r²SCAN+rVV10": {"on_each_member's_sign": {"agree": 3, "disagree": 0}, "on_each_pair's_order": {"agree": 3, "disagree": 0}, "mean_difference": -14.7, "mean_absolute_difference_as_percent_of_the_mean_size": 6.3, "mean_absolute_difference_in_changes_between_members_as_percent_of_their_mean_size": 15.2}}}]}